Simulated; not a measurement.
{"material": "amorphous Si₈₃N₁₀H₇ at 2.191 g/cm³", "nominal_atomic_percent": {"H": 7.0, "N": 10.0, "Si": 83.0}, "how_its_cells_were_made": "Learned potentials (NEPs) cooled 6 melts of about 106 atoms (starting temperature 2700 to 3400 K) at 6.9 to 470 K/ps, at the stated density. Of several coolings of each, the amorphous one of lowest energy was annealed by the learned potential PET-MAD. The amorphous ones were 4 from NEP89 and 2 from the NEP fitted to PBEsol. VASP, in r²SCAN+rVV10 without spin, then relaxed each glass's atoms at 0 K. Springs hindered gas molecules from forming while it was hot. The density is an input. So fast a quench leaves far more dangling bonds than a real film has, and the composition may really crystallise or unmix.", "cells": 6, "density": {"method": "It's an input.", "g_per_cm3": 2.19}, "pressure": {"method": "The static pressure at that density, in r²SCAN+rVV10 by our DFT code.", "known_error": "It was within 1.5 GPa of VASP's in 19 films. It depends on the quench, and isn't a prediction of a deposited film's stress.", "gpa": -2.9}, "thermal_conductivity": {"method": "Calculated by the harmonic theory of Allen and Feldman, in r²SCAN+rVV10 without spin, by our plane-wave PAW DFT code. That relaxed each cell's atoms again at its volume, to 0.003 eV/Å, and found its force constants by perturbation theory, at 500 eV and the k-point (¼, ¼, ¼). They were interpolated to 4×4×4 wavevectors, with the long-ranged forces of the Born charges. Those forces are left out in cells 1, 3, 4, 5 and 6, where the filled and empty levels at that k-point, which may be a defect's, lie within 0.5 eV, and the levels there are smeared by 0.05 eV. A mode's diffusivity sums its couplings to the others by the heat flux, and we gave that sum's delta function a Gaussian's standard deviation of 1.1 meV, which is four spacings of the lower half of the modes. The modes have Bose–Einstein statistics, and the structure is frozen at every temperature. Anharmonicity, the long free paths of sound waves, any electrons' heat and a film's interfaces are left out.", "known_error": "It failed its check, and can read far too low. For 17 films of silicon nitride, silicon and carbon at room temperature, it gave a median 0.7 of the measured value, and 0.4 to 1.0 for eight in ten. It told them apart no better than one constant does. Hydrogenated silicon came out at a third of the measured value, and a bulk diamond-like carbon at under a tenth. Three carbon films read 0.8 to 1.5 at room temperature, and 0.4 to 0.9 at 100 K.", "numerical_tests": "In tests on ten networks' cells, more k-points moved the value at 300 K by 1% or less, and the Born charges' forces by up to 3%. Twice the atoms raised silicon's by 11%. VASP's force constants, with our own sum, agreed within about 1% in one cell.", "cautions": ["Some of these results are doubtful; see the notes after them."], "at_300_k_w_per_m_k": 0.676, "its_standard_error_over_the_cells": 0.01, "by_cell_at_300_k_w_per_m_k": {"1": 0.728, "2": 0.685, "3": 0.648, "4": 0.669, "5": 0.684, "6": 0.639}, "thermal_diffusivity_at_300_k_mm2_per_s": 0.407, "by_temperature_w_per_m_k": {"100 K": 0.412, "150 K": 0.538, "200 K": 0.609, "250 K": 0.65, "300 K": 0.676, "400 K": 0.704, "500 K": 0.718, "600 K": 0.726}, "notes_on_the_results": {"cautions": ["In cells 1, 4 and 5, halving or doubling the Gaussian changes the value at 300 K by 11 to 12%.", "In every cell, halving or doubling the Gaussian changes the value at 100 K by 12 to 19%."]}}, "minimum_thermal_conductivity": {"method": "Cahill and Pohl's formula, for comparison, with the speeds of sound from Voigt's averages of VASP's r²SCAN+rVV10 elastic constants. For those a learned potential proposed how the ions follow a strain.", "known_error": "For 17 films, the value at 300 K was a median 0.75 of the measured one, and 0.55 to 1.5 for eight in ten. It told them apart no better than one constant does.", "longitudinal_and_transverse_speeds_km_per_s": [7.32, 4.4], "at_300_k_w_per_m_k": 1.1, "at_high_temperature_w_per_m_k": 1.3}, "thermodynamics": {"method": "Our harmonic sums over the same r²SCAN+rVV10 modes of our DFT code, at constant volume.", "known_error": "They weren't checked against measurements. They leave out anharmonicity, expansion, the glass transition and the configurational entropy.", "heat_capacity_j_per_g_k": {"100 K": 0.296, "150 K": 0.471, "200 K": 0.6, "250 K": 0.692, "300 K": 0.757, "400 K": 0.839, "500 K": 0.886, "600 K": 0.915}, "vibrational_entropy_at_300_k_j_per_k_and_mole_of_atoms": 18.6, "zero_point_energy_mev_per_atom": 74.4}, "vibrations": {"method": "Our sums over the same harmonic r²SCAN+rVV10 modes and Allen–Feldman diffusivities of our DFT code, with the cells pooled. A participation ratio is 1 where all atoms share a mode's energy equally.", "known_error": "They weren't checked against measurements. In four cells of various glasses, VASP's wavenumbers agreed within about 5 cm⁻¹ (root mean square). So small a cell describes the lowest band poorly, and overstates a localised mode's participation ratio.", "columns": ["per cent of the modes", "their mean diffusivity in mm²/s", "per cent of the conductivity at 300 K", "their mean participation ratio at Γ", "per cent of the infrared intensity at Γ, by the Born charges of cell 2"], "by_wavenumber_per_cm": {"0 to 200": [27.1, 0.729, 62.3, 0.49, 3.7], "200 to 400": [32.6, 0.356, 32.3, 0.42, 8.6], "400 to 600": [27.5, 0.086, 5.3, 0.24, 10.4], "600 to 800": [5.9, 0.01, 0.1, 0.03, 35.6], "800 to 1000": [4.0, 0.008, 0.0, 0.03, 25.5], "1000 to 1200": [0.6, 0.0, 0.0, 0.02, 5.1], "1200 to 1400": [0.1, 0.0, 0.0, 0.01, 0.6], "1400 to 1600": [0.1, 0.0, 0.0, 0.01, 0.0], "1600 to 1800": [0.1, 0.0, 0.0, 0.01, 0.0], "1800 to 2000": [0.2, 0.0, 0.0, 0.01, 0.0], "2000 to 2200": [1.7, 0.0, 0.0, 0.01, 7.4], "2200 to 2400": [0.1, 0.0, 0.0, 0.01, 0.0], "3200 to 3400": [0.1, 0.0, 0.0, 0.01, 0.6], "3400 to 3600": [0.2, 0.0, 0.0, 0.01, 2.4]}}, "run_times": ["r²SCAN+rVV10 relaxation, perturbation theory and Allen–Feldman sums in our DFT code, 5 runs (106 atoms): 1,469 to 1,722 s each on 16 vCPUs (AMD EPYC).", "r²SCAN+rVV10 relaxation, perturbation theory with a field and Allen–Feldman sums in our DFT code (105 atoms): 1,609 s on 16 vCPUs (AMD EPYC)."]}